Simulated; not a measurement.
{"formula": "SrRuZn3", "space_group": "Pm-3m", "property": "Mössbauer parameters", "of": {"nucleus": "99Ru"}, "method": {"name": "r²SCAN", "program": "dft", "known_error": "In our tests its isomer shifts missed 11 measured ones by 0.06 mm/s on average, of a range of 1.9."}, "notes": ["The parameters are for atoms at rest. Velocities are for the γ ray of 89.4 keV.", "The isomer shift is against Ru metal, from the density at the nucleus by a straight line that is fitted to the measured shifts of 11 sites. Four of those are complex ions, which we calculated in salts of our own choice."], "structure": {"cell": {"a": 4.791}, "sites": [["Sr", "1a", 0, 0, 0], ["Ru", "1b", 0.5, 0.5, 0.5], ["Zn", "3c", 0, 0.5, 0.5]], "relaxed_in": "r²SCAN", "starting_structure": "a calculated one from the Alexandria database"}, "values": {"sites": {"Ru": {"isomer_shift_mm_per_s": -0.25, "quadrupole_coupling_mm_per_s": 0}}}, "ground_state": {"method": "r²SCAN", "program": "dft", "energy_above_hull_meV_per_atom": 69, "magnetic_order": "none"}, "notes_on_the_results": {"notes": ["By Löwdin's projections, Ru's d orbitals hold 8.20 electrons. These counts move charge from anions to cations, so they compare only between sites with like neighbours, and to about 0.03 electron."]}, "run_times": {"this_property": ["r²SCAN single point with electric field gradients, 2 runs (5 atoms): 10 s (3,456 k-points) and 13 s (13×13×13 k-mesh) on 4 vCPUs.", "r²SCAN single point (5 atoms, 864 k-points): 10 s on 4 vCPUs (Intel Xeon).", "Together these used 2.2 vCPU-minutes."]}}